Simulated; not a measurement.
{"formula": "Cu3Sn4", "space_group": "R-3m", "property": "electric field gradients and quadrupole couplings", "method": {"name": "r²SCAN", "program": "dft", "known_error": "In our tests on 74 crystals, 83 quadrupole couplings of various elements lay typically 10% from the measured ones, and within 25% four times in five, though small ones can be far off."}, "notes": ["The gradients are for atoms at rest. Vzz is the tensor's principal value of largest size. A coupling is the size of eQVzz/h, for the isotope's tabulated quadrupole moment Q (Stone, IAEA, INDC(NDS)-0833, 2021). A site's number counts its element's sites in the structure's order.", "Spin–orbit coupling is left out, which can move the gradients at and beside Sn. In our tests it moved some heavy elements' by next to nothing, and Bi's in Bi₂Se₃ by over half.", "The remaining notes are on the crystal's structure and ground state.", "r²SCAN puts grey tin, the reference for Sn, about 0.1 eV per atom too far below white tin, the metal (against the real difference in Mehl et al., arXiv:2010.07168). So a metal's formation energy can be about 0.1 eV too high for each Sn atom, as our fit to measured intermetallics also finds, with a wide scatter. That changes its energy above the hull only where elemental Sn is a competing phase."], "caution": "Some of these results are doubtful; see the notes after them.", "values": {"sites": {"Cu1": {"Vzz_1e21_V_per_m2": -3.02, "asymmetry": 0.02, "Vzz_axis": "along c (towards a neighbouring Cu)", "isotope": "63Cu", "quadrupole_coupling_size_MHz": 16.0, "highest_NQR_line_MHz": 8.02}, "Cu2": {"Vzz_1e21_V_per_m2": -1.11, "asymmetry": 0.01, "Vzz_axis": "along c (towards a neighbouring Cu)", "isotope": "63Cu", "quadrupole_coupling_size_MHz": 5.91, "highest_NQR_line_MHz": 2.96}, "Sn1": {"Vzz_1e21_V_per_m2": 4.85, "asymmetry": 0.01}, "Sn2": {"Vzz_1e21_V_per_m2": 8.57, "asymmetry": 0.02}}}, "structure": {"cell": {"a": 4.292, "c": 26.399}, "sites": [["Cu", "3a", 0, 0, 0], ["Cu", "6c", 0, 0, 0.0946], ["Sn", "6c", 0, 0, 0.2015], ["Sn", "6c", 0, 0, 0.3788]], "relaxed_in": "r²SCAN", "starting_structure": "a calculated one from the Alexandria database"}, "ground_state": {"method": "r²SCAN", "program": "dft", "energy_above_hull_meV_per_atom": 57, "magnetic_order": "none"}, "notes_on_the_results": {"notes": ["By Löwdin's projections, Cu1's d orbitals hold 9.73 electrons, and dxy + dx²−y² − (dxz + dyz)/2 − dz² is −0.01, with z along the axis of Vzz; Cu2's d orbitals hold 9.72 electrons, and dxy + dx²−y² − (dxz + dyz)/2 − dz² is −0.01, with z along the axis of Vzz. These counts move charge from anions to cations, so they compare only between sites with like neighbours, and to about 0.03 electron. A positive imbalance makes Vzz more positive, but uneven p orbitals, which aren't counted, often outweigh it.", "At Sn1 and Sn2, a coarser mesh of k-points may change the gradient by up to a quarter, or by 0.04 × 10²¹ V/m² where it is small.", "The remaining notes are on the crystal's structure and ground state.", "The crystal's relaxation began in space group C2/m with 7 atoms in the primitive cell, and ended within 0.03 Å of the higher symmetry of space group R-3m."]}, "run_times": {"this_property": ["r²SCAN single point with electric field gradients, 2 runs (7 atoms): 12 s (1,575 k-points) and 26 s (2,888 k-points) on 16 vCPUs (AMD EPYC).", "r²SCAN single point (7 atoms, 720 k-points): 12 s on 16 vCPUs (AMD EPYC).", "Together these used 13 vCPU-minutes."]}}